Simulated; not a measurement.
{"formula": "Ba6Te3SeS2", "space_group": "C2/m", "property": "Bader charges", "method": {"name": "r²SCAN+rVV10, with Bader's analysis of the density", "program": "our DFT code", "known_error": "In our tests on over 100 crystals, our DFT code's and VASP's mean charges of an element differed by 0.01 e in the median, and by about 0.3 e at most, in perchlorates, where our DFT code's match a calculation with all the electrons."}, "notes": ["A Bader charge is not an oxidation state: in a salt it's usually smaller, and in an alloy it also counts how the atoms share the space.", "Our own script averages the atoms' charges, and gives any maximum of the density on a bond between two like atoms of a non-metal or metalloid to those atoms.", "The values leave out spin–orbit coupling.", "The remaining notes are on the crystal's structure and ground state.", "The gap in r²SCAN+rVV10 is typically 20 to 30% too narrow, by our tests.", "With spin–orbit coupling a gap in r²SCAN+rVV10 is usually too narrow, so it needn't be nearer the real one than the gap without."], "values": {"mean_charges_e": {"Ba": 1.43, "Te": -1.39, "Se": -1.44, "S": -1.48}, "mean_basin_volumes_Å3": {"Ba": 29.0, "Te": 53.4, "Se": 44.2, "S": 40.1}}, "structure": {"cell": {"a": 8.233, "b": 14.259, "c": 8.277, "beta": 109.37}, "sites": [["Ba", "4i", 0.2376, 0, 0.729], ["Ba", "8j", 0.246, 0.3306, 0.73], ["Te", "2a", 0, 0, 0], ["Te", "4g", 0, 0.3351, 0], ["Se", "2d", 0, 0.5, 0.5], ["S", "4h", 0, 0.167, 0.5]], "relaxed_in": "r²SCAN+rVV10", "starting_structure": "a calculated one from the Alexandria database"}, "ground_state": {"method": "r²SCAN+rVV10", "program": "our DFT code", "energy_above_hull_meV_per_atom": 26, "magnetic_order": "none"}, "run_times": {"this_property": ["Our DFT code, r²SCAN+rVV10 single point with Bader charges (12 atoms, 100 k-points): 14 s on 16 vCPUs (AMD EPYC)."]}}